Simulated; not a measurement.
{"material": "amorphous SiO₂/largely crystalline HfO₂ with an oxide layer of 75% Po and 25% Ga", "family": "dipole layers between amorphous silica and largely crystalline hafnia", "design": {"dopant": "Po", "codopant": "Ga", "share": 25}, "added_cations_1e14_per_cm2": {"Ga": 1.81, "Po": 5.44}, "method": "Learned potentials made this structure. NEP89 quenched the two films, and PET-MAD relaxed them, and then, with every mass set to 25 u, melted the middle of the stack at 5000 K, held it at 3200 K for 4.5 ps, cooled it to 1400 K in 9 ps and then to 100 K, and relaxed it. r²SCAN at 500 eV (PAW, Γ point, dipole correction) then relaxed it for up to 12 steps, towards 0.12 eV/Å. Atoms tagged 0 stayed where the potentials put them, and those tagged 2 moved as one body. The undoped stacks' and crystalline oxides' values were calculated beforehand in the DFT code, with the same PAW files. A threshold shift is the vacuum step of a blank, which is the same stack with a layer of HfO₂, less this stack's.", "check_against_measurements": "This method missed its check: for six elements, differences between mean shifts were 0.32 V off, where 0.25 was allowed and predicting no change gives 0.44. That supports a large change's direction, and not its size. The other quantities are unchecked. No measured shift was compared for Ga. No measured shift was compared for Po.", "limits": "There is no silicon channel, gate metal or fixed charge, and the layer was put at the interface by hand. The potentials have no explicit long-range electrostatics. PET-MAD's energies favour large dipoles more than r²SCAN's do, so it probably exaggerates differences between layers. The slab's free faces can set its gap. The melt's height is fixed by an assumed volume for each oxide, which the added thickness mostly repeats.", "note": "This is one small glass. Its step scatters from glass to glass by 0.6 to 1.2 V, depending on the layer, so only the mean of many is a prediction. A state's shares are as the DFT code divides it among the atoms, and another division would give other shares.", "zero_of_the_shifts": "The blank only adds HfO₂ to HfO₂, which should shift nothing, yet its vacuum step lies 0.26 ± 0.05 V from that of the stack with no layer, for an unknown cause. So the zero of these shifts is unsure by about that much, and those from the blank were mostly more negative than the measured ones.", "threshold_shift_of_all_cells_V": {"mean": -0.705, "standard_error": 0.066, "cells": 123, "mean_from_the_stack_with_no_layer": -0.446}, "r2SCAN": {"vacuum_step_hafnia_less_silica_eV": -1.374, "slab_gap_eV": 3.137, "highest_filled_state_shares": {"Si": 0.0, "O": 0.84, "Hf": 0.02, "Po": 0.13, "Ga": 0.01}, "lowest_empty_state_shares": {"Si": 0.01, "O": 0.47, "Hf": 0.05, "Po": 0.47, "Ga": 0.0}, "threshold_shift_V": -0.134, "largest_force_left_eV_per_angstrom": 0.057, "dopants": {"Ga": {"effective_coordination_number": 3.93, "oxygen_bond_angstrom": 1.827, "share_of_its_oxygens_on_Si": 0.38, "share_of_its_oxygens_on_Hf": 0.5}, "Po": {"effective_coordination_number": 3.64, "oxygen_bond_angstrom": 2.083, "share_of_its_oxygens_on_Si": 0.32, "share_of_its_oxygens_on_Hf": 0.47}}, "Si_O_Si_bridges": 43, "oxygens_on_one_Si": 10, "O_O_bonds": 0}, "structure_from_the_learned_potentials": {"cell_angstrom": [10.5, 10.5, 30.0], "elements": "Si O O O O O O Si O Si O O Si O Si Si O O O O O O O Si O Si Si Si O Si O O Si O Si O O O Si Si O O O O O O Si Si O O O O O O Si Si O O O O O Si Si O O O O Si O Si O Si O Hf Hf O Hf Hf Hf O O Hf Hf O O Hf Hf O Hf O O O O O O O Hf O Hf Hf O O O Hf O O O O O O Hf O O Hf O O O Hf O O O Hf O O O Hf O Hf O O O O O O O Hf Hf O Hf Hf O O O O Po O Ga O O O O Po Po O Po O O O Po O O O O Po Ga O O", "tags": "00010101010100010110011010101001110000010110100111100011001011001011111012222121222122121121212221111221221122111111122222211221112121211221211111111111111111111111111", "positions_angstrom": [[4.192, 7.309, 6.572], [10.113, 2.678, 7.248], [5.676, 0.878, 5.45], [4.455, 4.499, 12.353], [7.445, 2.252, 6.955], [0.663, 4.404, 17.168], [2.158, 2.069, 6.726], [4.624, 8.732, 11.879], [2.629, 6.923, 6.344], [0.128, 5.898, 16.682], [1.363, 6.406, 8.672], [2.488, 5.761, 11.079], [7.486, 5.762, 8.906], [6.693, 7.176, 8.793], [5.198, 10.013, 6.269], [8.224, 0.329, 10.075], [8.448, 8.192, 6.705], [7.817, 5.371, 10.464], [7.05, 2.157, 17.473], [10.499, 6.681, 6.305], [5.989, 3.708, 5.582], [3.039, 2.701, 11.15], [1.248, 8.009, 10.815], [3.377, 1.341, 7.522], [0.801, 9.949, 12.62], [1.363, 6.176, 7.044], [0.048, 0.698, 11.908], [5.959, 2.256, 6.332], [5.638, 9.689, 12.713], [1.162, 3.162, 7.408], [6.44, 9.789, 7.29], [8.982, 4.974, 12.918], [1.238, 6.46, 10.295], [9.259, 10.484, 11.245], [8.837, 1.728, 7.552], [5.156, 6.067, 6.212], [8.263, 9.516, 9.108], [6.666, 4.734, 7.952], [5.213, 7.354, 9.41], [9.483, 4.48, 14.387], [4.788, 8.552, 5.666], [5.179, 1.886, 12.43], [4.871, 5.97, 10.164], [4.737, 2.256, 7.432], [6.83, 0.635, 10.852], [1.644, 3.34, 8.963], [6.424, 5.077, 6.358], [6.282, 0.708, 12.388], [7.362, 0.893, 13.546], [1.531, 6.318, 15.877], [3.223, 2.736, 13.883], [8.926, 6.031, 8.223], [8.643, 1.626, 9.16], [3.774, 10.405, 6.938], [3.949, 2.94, 12.46], [8.957, 5.854, 11.564], [4.245, 7.67, 8.169], [7.83, 5.786, 5.857], [5.177, 8.636, 10.373], [1.404, 4.589, 6.721], [8.682, 7.4, 12.013], [1.733, 8.72, 12.191], [8.938, 6.659, 6.712], [8.978, 0.225, 6.94], [10.143, 1.766, 12.994], [2.813, 1.052, 9.019], [10.38, 5.749, 10.793], [2.086, 2.132, 9.996], [0.86, 1.368, 10.684], [4.036, 5.827, 11.551], [9.42, 4.542, 18.947], [8.029, 9.513, 7.498], [9.62, 1.979, 18.844], [9.546, 1.515, 24.124], [4.299, 9.348, 23.023], [0.8, 7.909, 24.547], [6.048, 1.513, 24.124], [0.674, 3.293, 19.138], [9.546, 6.764, 24.122], [5.814, 9.809, 18.746], [2.548, 8.232, 22.73], [7.796, 9.351, 23.026], [2.548, 6.761, 24.12], [4.216, 4.375, 20.886], [0.794, 5.468, 24.489], [0.798, 4.098, 23.021], [9.371, 5.822, 20.503], [7.792, 5.471, 24.496], [2.54, 0.572, 20.46], [10.286, 7.151, 17.667], [7.799, 2.663, 24.55], [9.739, 9.674, 18.7], [6.048, 2.984, 22.734], [2.648, 9.766, 18.908], [7.799, 7.912, 24.55], [4.297, 7.909, 24.548], [7.796, 4.101, 23.024], [7.618, 1.623, 20.305], [7.886, 3.152, 19.054], [6.145, 0.242, 20.469], [7.848, 9.713, 20.931], [2.548, 2.981, 22.729], [4.296, 2.66, 24.548], [4.347, 8.261, 19.139], [7.793, 0.222, 24.498], [9.536, 0.262, 22.539], [4.308, 6.897, 20.713], [0.841, 1.679, 20.607], [0.8, 2.66, 24.548], [2.543, 0.257, 22.538], [2.53, 5.828, 20.426], [0.616, 6.929, 20.374], [4.323, 9.579, 20.896], [4.187, 3.248, 19.099], [2.332, 1.834, 18.606], [7.737, 6.836, 20.378], [6.486, 4.709, 16.426], [0.798, 9.348, 23.022], [9.546, 8.236, 22.735], [6.043, 0.261, 22.538], [0.794, 0.219, 24.491], [4.298, 4.099, 23.021], [2.544, 5.507, 22.537], [4.408, 1.586, 20.211], [9.303, 0.538, 15.713], [6.048, 6.761, 24.123], [6.042, 5.51, 22.536], [6.048, 5.733, 20.366], [0.834, 9.619, 20.794], [2.595, 7.22, 18.83], [4.298, 0.218, 24.494], [0.568, 4.066, 14.2], [6.049, 8.234, 22.735], [4.153, 6.273, 15.307], [9.535, 5.511, 22.537], [9.474, 9.392, 16.586], [9.538, 0.452, 20.3], [9.547, 2.985, 22.735], [2.548, 1.512, 24.121], [0.922, 8.43, 19.013], [4.297, 5.467, 24.493], [2.535, 4.394, 18.999], [7.8, 4.31, 20.915], [0.767, 4.393, 20.865], [2.657, 0.54, 16.954], [3.182, 9.429, 11.945], [5.927, 9.82, 16.892], [6.016, 4.087, 19.08], [8.534, 3.265, 14.862], [5.616, 6.758, 18.593], [9.672, 8.263, 14.905], [6.029, 6.623, 16.272], [2.757, 7.792, 15.294], [4.456, 7.183, 12.4], [5.961, 2.679, 15.887], [1.862, 7.624, 13.388], [5.146, 0.679, 16.012], [1.183, 9.437, 16.81], [2.156, 3.767, 15.423], [6.956, 6.834, 14.307], [9.466, 5.621, 15.573], [7.453, 8.967, 16.384], [4.231, 2.993, 17.016], [8.049, 8.399, 13.715], [8.919, 1.576, 14.295], [1.469, 1.897, 15.94], [4.444, 8.577, 16.926]]}, "structure_after_r2SCAN": {"cell_angstrom": [10.5, 10.5, 30.0], "elements": "Si O O O O O O Si O Si O O Si O Si Si O O O O O O O Si O Si Si Si O Si O O Si O Si O O O Si Si O O O O O O Si Si O O O O O O Si Si O O O O O Si Si O O O O Si O Si O Si O Hf Hf O Hf Hf Hf O O Hf Hf O O Hf Hf O Hf O O O O O O O Hf O Hf Hf O O O Hf O O O O O O Hf O O Hf O O O Hf O O O Hf O O O Hf O Hf O O O O O O O Hf Hf O Hf Hf O O O O Po O Ga O O O O Po Po O Po O O O Po O O O O Po Ga O O", "tags": "00010101010100010110011010101001110000010110100111100011001011001011111012222121222122121121212221111221221122111111122222211221112121211221211111111111111111111111111", "positions_angstrom": [[4.192, 7.309, 6.572], [10.113, 2.678, 7.248], [5.676, 0.878, 5.45], [4.4, 4.579, 12.372], [7.445, 2.252, 6.955], [0.394, 4.427, 17.011], [2.158, 2.069, 6.726], [4.518, 8.79, 11.807], [2.629, 6.923, 6.344], [-0.152, 5.934, 16.565], [1.363, 6.406, 8.672], [2.44, 5.827, 11.079], [7.486, 5.762, 8.906], [6.693, 7.176, 8.793], [5.198, 10.013, 6.269], [8.19, 0.339, 10.061], [8.448, 8.192, 6.705], [7.77, 5.321, 10.435], [6.733, 2.211, 17.285], [10.499, 6.681, 6.305], [5.989, 3.708, 5.582], [3.046, 2.742, 11.114], [1.069, 8.017, 10.758], [3.377, 1.341, 7.522], [0.744, 9.975, 12.617], [1.363, 6.176, 7.044], [0.005, 0.734, 11.906], [5.959, 2.256, 6.332], [5.456, 9.799, 12.663], [1.162, 3.162, 7.408], [6.44, 9.789, 7.29], [8.766, 4.983, 12.854], [1.167, 6.459, 10.28], [9.214, 10.519, 11.247], [8.837, 1.728, 7.552], [5.156, 6.067, 6.212], [8.263, 9.516, 9.108], [6.666, 4.734, 7.952], [5.213, 7.354, 9.41], [9.263, 4.502, 14.314], [4.788, 8.552, 5.666], [5.168, 2.004, 12.44], [4.845, 5.995, 10.183], [4.737, 2.256, 7.432], [6.781, 0.652, 10.821], [1.644, 3.34, 8.963], [6.424, 5.077, 6.358], [6.194, 0.762, 12.341], [7.279, 0.854, 13.507], [1.236, 6.351, 15.75], [3.139, 2.837, 13.848], [8.926, 6.031, 8.223], [8.643, 1.626, 9.16], [3.774, 10.405, 6.938], [3.903, 3.022, 12.442], [8.902, 5.835, 11.502], [4.245, 7.67, 8.169], [7.83, 5.786, 5.857], [5.189, 8.652, 10.356], [1.404, 4.589, 6.721], [8.66, 7.4, 11.887], [1.619, 8.736, 12.099], [8.938, 6.659, 6.712], [8.978, 0.225, 6.94], [10.077, 1.787, 12.998], [2.813, 1.052, 9.019], [10.35, 5.678, 10.79], [2.082, 2.137, 9.989], [0.859, 1.394, 10.708], [3.981, 5.894, 11.552], [9.121, 4.623, 18.729], [8.029, 9.513, 7.498], [9.309, 2.058, 18.674], [9.243, 1.627, 23.917], [3.995, 9.461, 22.816], [0.496, 8.022, 24.34], [5.744, 1.626, 23.918], [0.37, 3.358, 18.955], [9.243, 6.877, 23.916], [5.497, 9.906, 18.55], [2.245, 8.344, 22.524], [7.493, 9.464, 22.819], [2.244, 6.874, 23.913], [3.925, 4.473, 20.676], [0.49, 5.581, 24.283], [0.494, 4.21, 22.814], [9.081, 5.906, 20.292], [7.489, 5.583, 24.29], [2.239, 0.666, 20.268], [9.986, 7.196, 17.53], [7.495, 2.776, 24.343], [9.445, 9.731, 18.539], [5.744, 3.096, 22.528], [2.361, 9.847, 18.726], [7.495, 8.025, 24.344], [3.993, 8.022, 24.342], [7.492, 4.213, 22.817], [7.29, 1.724, 20.098], [7.584, 3.24, 18.85], [5.834, 0.344, 20.275], [7.542, 9.816, 20.716], [2.244, 3.094, 22.522], [3.992, 2.773, 24.342], [4.045, 8.354, 18.936], [7.489, 0.334, 24.292], [9.232, 0.374, 22.332], [4.02, 6.99, 20.492], [0.55, 1.77, 20.41], [0.496, 2.772, 24.341], [2.239, 0.37, 22.331], [2.238, 5.91, 20.226], [0.335, 7.016, 20.2], [4.024, 9.673, 20.691], [3.899, 3.344, 18.904], [2.044, 1.902, 18.385], [7.452, 6.926, 20.128], [6.208, 4.779, 16.152], [0.494, 9.46, 22.815], [9.242, 8.348, 22.528], [5.739, 0.373, 22.332], [0.49, 0.331, 24.285], [3.994, 4.211, 22.815], [2.24, 5.619, 22.33], [4.108, 1.682, 20.002], [9.12, 0.593, 15.699], [5.744, 6.874, 23.916], [5.738, 5.622, 22.33], [5.766, 5.833, 20.154], [0.542, 9.718, 20.602], [2.3, 7.299, 18.616], [3.994, 0.331, 24.287], [0.355, 4.147, 14.101], [5.745, 8.347, 22.528], [3.864, 6.338, 15.219], [9.231, 5.623, 22.331], [9.164, 9.394, 16.464], [9.214, 0.533, 20.112], [9.243, 3.098, 22.528], [2.244, 1.624, 23.915], [0.636, 8.516, 18.854], [3.993, 5.58, 24.286], [2.246, 4.473, 18.804], [7.506, 4.416, 20.698], [0.461, 4.487, 20.656], [2.358, 0.573, 16.777], [3.054, 9.433, 11.764], [5.621, 9.912, 16.704], [5.722, 4.197, 18.858], [8.342, 3.273, 14.79], [5.331, 6.858, 18.35], [9.441, 8.311, 14.754], [5.772, 6.692, 16.088], [2.463, 7.831, 15.235], [4.371, 7.264, 12.382], [5.662, 2.743, 15.711], [1.773, 7.645, 13.288], [4.788, 0.761, 15.843], [0.899, 9.477, 16.663], [1.917, 3.811, 15.325], [6.74, 6.972, 14.143], [9.169, 5.657, 15.479], [7.154, 9.066, 16.234], [3.966, 3.12, 16.824], [7.913, 8.427, 13.485], [8.807, 1.601, 14.256], [1.233, 1.943, 15.741], [4.114, 8.694, 16.732]]}, "run_times": ["melt and quench of 2 cells with the learned potential PET-MAD, 64 runs (167 atoms): 2,151 to 11,276 s each on 4 vCPUs (AMD EPYC, Intel Xeon).", "r²SCAN relaxation, 127 runs (167 atoms): 520 to 3,984 s each on 16 vCPUs (AMD EPYC, Intel Xeon).", "HSE06 single point, 4 runs (167 atoms): 663 to 1,108 s each on 16 vCPUs (AMD EPYC, Intel Xeon)."]}